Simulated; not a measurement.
{"formula": "Ba3PI2", "space_group": "C2/m", "property": "orbital make-up of the electronic states", "method": {"name": "r²SCAN+rVV10, with Löwdin's projections of the states", "program": "our DFT code", "known_error": "In our tests on 61 crystals, our DFT code and VASP agreed within 0.05 eV on a centre and 1 point on a share nine times in ten, but another choice of orbitals often changes a share by 10 to 60% of itself, and typically moves a centre by 0.1 eV, or by 0.3 for an early metal's d and 0.7 for a metal's p."}, "notes": ["Our DFT code projects the states on free atoms' orbitals, made orthogonal by Löwdin's method, and our own script averages over energy, so counts and shares are approximate.", "A shell's centre is the mean energy of the middle 80% of its filled states, over all its element's atoms, and its marks are the means around their 10% and 90% points. Its count includes its share of the bonds, so a formally empty shell has one too.", "Energies are from the Fermi level, and states are counted down to −17 eV. A shell may have gaps between its marks, so its centre is a mean and needn't be a level. Weight in a distant band can pull a mark far out, and the centre too.", "Densities of states are of both spins, and are converged to about 5%, except beside narrow peaks and in dips. Those at the Fermi level are averaged over about 0.1 eV, so beside a steep edge they take in its tail.", "The rest of the states lies in shells that aren't named, such as most elements' outer s, or in no orbital, as between the atoms. Most metals' empty p shells aren't projected on, so their neighbours' counts and shares take in part of that weight.", "The empty d shell of Ba is projected on for the shares, and not for the counts.", "The d shell of Ba is wide enough to take in part of the neighbours' states, so its weight at the Fermi level can be too high.", "These states are calculated without spin–orbit coupling, which would split Ba 5p and I 5p."], "values": {"filled_shells": {"Ba 5p": {"electrons_per_atom": 6.0, "centre_eV": -14.77, "lower_mark_eV": -15.2, "upper_mark_eV": -14.4}, "P 3p": {"electrons_per_atom": 5.0, "centre_eV": -2.28, "lower_mark_eV": -2.8, "upper_mark_eV": -2.0}, "I 5p": {"electrons_per_atom": 5.7, "centre_eV": -5.52, "lower_mark_eV": -6.0, "upper_mark_eV": -5.1}}, "states_at_the_fermi_level_per_eV_per_atom": 0.41, "mean_states_per_eV_per_atom_in_ranges_from_the_fermi_level": {"−1.5 to 0 eV": 0.11, "−0.3 to 0 eV": 0.33, "0 to 0.3 eV": 0.5, "0 to 1.5 eV": 0.7}, "shares_at_the_fermi_level_percent": {"Ba 5d": 88, "I 5p": 2, "P 3p": 2, "the rest": 7}, "states_at_the_fermi_level_per_eV_per_atom_of_its_element": {"Ba 5d": 0.73, "P 3p": 0.058, "I 5p": 0.031}}, "structure": {"cell": {"a": 8.311, "b": 14.331, "c": 8.519, "beta": 108.83}, "sites": [["Ba", "4i", 0.2908, 0, 0.7884], ["Ba", "8j", 0.2458, 0.3193, 0.781], ["P", "4g", 0, 0.3316, 0], ["I", "2a", 0, 0, 0], ["I", "2d", 0, 0.5, 0.5], ["I", "4h", 0, 0.1556, 0.5]], "relaxed_in": "r²SCAN+rVV10", "starting_structure": "a calculated one from the Open Quantum Materials Database"}, "ground_state": {"method": "r²SCAN+rVV10", "program": "our DFT code", "energy_above_hull_meV_per_atom": 0, "magnetic_order": "none"}, "notes_on_the_results": {"notes": ["Within 1.5 eV of the Fermi level the density of states, per eV and atom and averaged over about 0.1 eV, is highest (0.96) at the upper end of that range. Unaveraged, it is under 0.002, as in a gap or a very light band, from about −1.94 to −0.74 eV."]}, "run_times": {"this_property": ["Our DFT code, r²SCAN+rVV10 single point with density of states, 2 runs (12 atoms, 5×5×5 k-mesh, 800-point k-mesh for the density of states): 99 s to 2.6 min each on 16 vCPUs (Intel Xeon).", "Of these, the runs added for the analysis of the shells (methods run: r²SCAN+rVV10) used 42 vCPU-minutes.", "Of these, the runs added for the analysis of the Fermi level (methods run: r²SCAN+rVV10) used 26 vCPU-minutes.", "A calculation may also rest on runs that weren't added for it."]}}